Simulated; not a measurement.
{"formula": "Cu2GeF8", "space_group": "C2/m", "property": "one free layer's structure and bands, and the energy to peel it off the crystal", "method": {"name": "r²SCAN+rVV10, with HSE06 for the gap that is marked so", "program": "dft", "known_error": "Layers with moments or a Hubbard U are all but untested against measurement, and in our tests of r²SCAN+rVV10 on others its exfoliation energies lay within the wide scatter of measurements for three crystals and 35% under the one measurement for a fourth, the gaps of 11 monolayers were on average a fifth narrower than tunnelling spectra give on a substrate (which itself narrows them), and the ionisation energies of three dichalcogenides were within 0.15 eV of the usual values on a substrate, so that with the narrow gaps their affinities came out 0.4 to 0.6 eV too large, while wide-gap BN's ionisation energy was 1.5 eV too small. Those tests were all without HSE06."}, "notes": ["The gap is called direct or indirect in the zone of the layer's magnetic cell.", "Here k is in the reciprocal vectors of the layer's cell.", "The layer's values leave out spin–orbit coupling.", "The free layer keeps the order of spins that it has within the crystal, and no other was tried.", "The layer was relaxed with about 14 Å of vacuum between its images, keeping its symmetry, and wasn't tested for distortions or unstable vibrations. Its cell is converged to about 0.3% by its stress, with any steps made between relaxations in fixed cells.", "The space group and the ground state are the bulk crystal's, as are the sizes of the errors in the later notes, though their warnings about the method hold for the layer too.", "The remaining notes are on the crystal's structure and ground state.", "Without a U, the gap in r²SCAN+rVV10 of a compound with moments on an open d shell can be several times too narrow.", "r²SCAN+rVV10 can choose the wrong magnetic order, or give one to a crystal that really has none."], "caution": "Some of these results are doubtful; see the notes after them.", "values": {"exfoliation_energy_meV_per_Å2": 21.8, "exfoliation_energy_meV_per_atom": 71, "exfoliation_energy_without_relaxing_the_layer_meV_per_Å2": 26.3, "layer_band_gap_eV": 1.87, "layer_gap_is_direct": null, "layer_least_direct_gap_eV": 1.88, "layer_least_direct_gap_at": "Γ", "layer_band_gap_hse06_eV": 5.11, "layer_ionisation_energy_eV": 8.12, "layer_electron_affinity_eV": 6.25, "layer_magnetic_order": "antiferromagnetic", "layer_thickness_between_outermost_nuclei_Å": 2.44, "layer_strain_when_freed_percent": {"least": -3.1, "greatest": 4.3}, "layer_spacing_in_the_crystal_Å": 3.58, "shortest_contact_between_layers_Å": 2.6}, "structure": {"free_layer": {"layer_group_in_its_standard_setting": "p112/m", "cell": {"a": 7.578, "b": 9.732, "gamma": 101.09}, "columns": ["element", "x", "y", "height_Å", "moment_within_its_sphere_μB"], "atoms": [["Cu", 0.3111, 0.2479, 0.0, 0.76], ["Cu", 0.3111, 0.7479, 0.0, -0.76], ["Cu", 0.6889, 0.2521, 0.0, 0.76], ["Cu", 0.6889, 0.7521, 0.0, -0.76], ["Ge", 0.0, 0.0, 0.0, 0.0], ["Ge", 0.0, 0.5, 0.0, 0.0], ["F", 0.1274, 0.1117, -1.22, 0.02], ["F", 0.1274, 0.6117, -1.22, -0.02], ["F", 0.8726, 0.3883, -1.22, 0.02], ["F", 0.8726, 0.8883, -1.22, -0.02], ["F", 0.1693, 0.3881, 0.0, 0.03], ["F", 0.1693, 0.8881, 0.0, -0.03], ["F", 0.4675, 0.123, 0.0, 0.16], ["F", 0.4675, 0.623, 0.0, -0.16], ["F", 0.5325, 0.377, 0.0, 0.16], ["F", 0.5325, 0.877, 0.0, -0.16], ["F", 0.8307, 0.1119, 0.0, 0.03], ["F", 0.8307, 0.6119, 0.0, -0.03], ["F", 0.1274, 0.1117, 1.22, 0.02], ["F", 0.1274, 0.6117, 1.22, -0.02], ["F", 0.8726, 0.3883, 1.22, 0.02], ["F", 0.8726, 0.8883, 1.22, -0.02]], "relaxed_in": "r²SCAN+rVV10"}, "bulk_crystal": {"cell": {"a": 7.805, "b": 7.155, "c": 4.712, "beta": 103.18}, "sites": [["Cu", "4i", 0.3207, 0, 0.5244], ["Ge", "2a", 0, 0, 0], ["F", "4i", 0.1646, 0, 0.783], ["F", "4i", 0.4468, 0, 0.2369], ["F", "8j", 0.1261, 0.1707, 0.2403]], "relaxed_in": "r²SCAN+rVV10", "starting_structure": "a calculated one from the Alexandria database"}}, "ground_state": {"method": "r²SCAN+rVV10", "program": "dft", "energy_above_hull_meV_per_atom": 84, "magnetic_order": "antiferromagnetic"}, "notes_on_the_results": {"notes": ["The layer's gap comes out indirect, with its valence top at Γ and its conduction bottom at k = (0, 0.5), but by under 0.1 eV, too little for the method to settle.", "In HSE06, by the DFT code, at the same positions and without spin–orbit coupling, the layer's gap is 5.11 eV. The crystal's gap in HSE06 is 5.00 eV.", "The cell given is the layer's magnetic one, with 2 times the area of its chemical cell.", "The shortest contact between the crystal's layers is Cu–F, which may be partly a chemical bond, unlike those in the van der Waals crystals of our tests."]}, "run_times": {"this_property": ["r²SCAN+rVV10 single point, 12 runs (22 atoms, spin-polarised): from 8 s to 14 s (both of those: 72 k-points) on 16 vCPUs (AMD EPYC), summing to 2.4 min.", "r²SCAN+rVV10 relaxation in a fixed cell, 7 runs (22 atoms, 9 k-points, spin-polarised, cell with vacuum): from 17 s (4 steps) to 22 s (6 steps) on 16 vCPUs (AMD EPYC), summing to 2.3 min.", "r²SCAN+rVV10 single point with band energies, 2 runs (22 atoms, 9 k-points, spin-polarised, cell with vacuum): 39 s (bands at 31 k-points) and 40 s (bands at 37 k-points) on 16 vCPUs (AMD EPYC).", "HSE06 single point with band energies (22 atoms, 4 k-points, bands at 2 k-points, spin-polarised, cell with vacuum): 51 s on 32 vCPUs (AMD EPYC).", "HSE06 single point with band energies (22 atoms, 30 k-points, bands at 2 k-points, spin-polarised): 40 s on 16 vCPUs (AMD EPYC).", "Together these used 2.2 vCPU-hours."]}}